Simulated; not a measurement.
{"formula": "Tb4GaSbS9", "space_group": "Aea2", "property": "the gap and the moments in a hybrid functional", "method": {"name": "a hybrid functional, starting from the crystal as relaxed in r²SCAN", "program": "dft", "settings": {"hybrid": "PBE0"}, "run_in": "PBE0", "as_run": ["The DFT code calculated the crystal as relaxed in r²SCAN, with no atom moved, in PBE0, which has 25% exact exchange at every range, with the rest of exchange and correlation from PBE."], "in_general": "Bands and any moments are made self-consistent in the hybrid from the ground state's magnetic order, with atoms held and without spin–orbit coupling. The less a crystal screens, the more exact exchange it needs. In our tests against 125 nonmagnetic solids' measured gaps, HSE06 was mostly nearer where PBE0 gave under 5 eV, which averaged 0.5 too wide. PBE0 was nearer above. Beyond 6.5 eV both fell short. The DFT code gives the levels and the moments, and our own scripts find the band edges among them.", "caveats": ["The 4f electrons of Tb are held in the core, so these bands lack their levels, some of which may really lie inside a gap.", "Our PAW files hold the 4f electrons of Tb in the core, as those of a trivalent ion, so its 4f moments and levels are left out unless a method treats that shell by name."]}, "notes": ["The DFT code calculated the crystal as relaxed in r²SCAN, with no atom moved, in PBE0, which has 25% exact exchange at every range, with the rest of exchange and correlation from PBE.", "The 4f electrons of Tb are held in the core, so these bands lack their levels, some of which may really lie inside a gap."], "values": {"band_gap_by_PBE0_in_eV": 3.81}, "structure": {"cell": {"a": 13.535, "b": 13.895, "c": 14.151}, "sites": [["Tb", "8b", 0.0997, 0.1719, 0], ["Tb", "8b", 0.104, 0.1096, 0.4526], ["Tb", "8b", 0.1857, 0.1661, 0.7187], ["Tb", "8b", 0.1878, 0.3904, 0.4916], ["Ga", "8b", 0.0906, 0.3949, 0.2272], ["Sb", "8b", 0.114, 0.4207, 0.7635], ["S", "4a", 0, 0, 0.0078], ["S", "4a", 0, 0, 0.6349], ["S", "8b", 0.0125, 0.1927, 0.8199], ["S", "8b", 0.0694, 0.2538, 0.5751], ["S", "8b", 0.0816, 0.0941, 0.2561], ["S", "8b", 0.0997, 0.4093, 0.9361], ["S", "8b", 0.1886, 0.3011, 0.1324], ["S", "8b", 0.1972, 0.4867, 0.3154], ["S", "8b", 0.2444, 0.2324, 0.3868], ["S", "8b", 0.2466, 0.0579, 0.0711]], "relaxed_in": "r²SCAN", "starting_structure": "a measured one from the Crystallography Open Database"}, "notes_on_the_results": {"notes": ["Band gap (PBE0): 3.81 eV, indirect, from a point near k = (0.35, 0.03, 0) to Γ. At their nearest, the two edges' k-points lie 0.16 Å⁻¹ apart. The least direct gap is 3.84 eV, at a point near k = (0.28, 0, 0.01). r²SCAN's own gap is 2.60 eV, from a point near k = (0.35, 0.03, 0) to the zone-boundary point k = (0, 0, 1), and its least direct gap is 2.65 eV. Here k is in the reciprocal axes of the conventional cell."]}, "run_times": {"this_calculation": ["PBE0 single point with band energies (60 atoms, 4 k-points, bands at 6 k-points): 20 min on 32 vCPUs (Intel Xeon)."]}}